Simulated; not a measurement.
{"formula": "CrO3", "space_group": "Ama2", "property": "infrared spectrum", "method": {"name": "r²SCAN+rVV10, from the harmonic vibrations at Γ and the Born charges, with the response to a field in r²SCAN", "program": "dft", "known_error": "In our tests of r²SCAN on 200 measured infrared and Raman lines of 41 crystals, half of the frequencies were within 1.6% and nine in ten within 7%, soft ones worst, but no intensity was compared with a measurement."}, "notes": ["By symmetry, the optical modes are 4A2, seen in Raman spectra alone; and 6A1 + 4B1 + 7B2, seen in both Raman and infrared spectra.", "Only a few kinds of bond are examined in naming a mode's motion, so it may also stretch others.", "The lines are at their harmonic, transverse frequencies. Stability away from Γ wasn't calculated. Intensities are areas, averaged over directions and for a mole of the formula as it's written. A relative one has the largest as 100, and is null where symmetry forbids the line. Brackets give the direction of the field that is absorbed. Only the main shares of the kinetic energy are given.", "The remaining notes are on the crystal's structure and ground state.", "The gap in r²SCAN+rVV10 is typically 20 to 30% too narrow, by our tests."], "structure": {"cell": {"a": 5.684, "b": 8.253, "c": 4.683}, "sites": [["Cr", "4b", 0.25, 0.1033, 0], ["O", "4a", 0, 0, 0.1158], ["O", "4b", 0.25, 0.1192, 0.6679], ["O", "4b", 0.25, 0.2778, 0.1313]], "relaxed_in": "r²SCAN+rVV10", "starting_structure": "a calculated one from the Materials Project"}, "values": {"infrared_active_lines": 17, "strongest_line_cm-1": 690, "its_intensity_km_per_mol": 2594, "total_intensity_km_per_mol": 3729, "highest_polar_longitudinal_frequency_cm-1": 1106, "lines": [{"frequency_cm-1": 80, "symmetry": "B2 (∥ b)", "relative_intensity": 0, "raman_active": true, "kinetic_energy": "O 70%, Cr 30%"}, {"frequency_cm-1": 87, "symmetry": "B1 (∥ a)", "relative_intensity": 0, "raman_active": true, "kinetic_energy": "O 99%"}, {"frequency_cm-1": 103, "symmetry": "A2", "relative_intensity": null, "raman_active": true, "kinetic_energy": "O 92%"}, {"frequency_cm-1": 124, "symmetry": "A1 (∥ c)", "relative_intensity": 0, "raman_active": true, "kinetic_energy": "O 85%"}, {"frequency_cm-1": 225, "symmetry": "A2", "relative_intensity": null, "raman_active": true, "kinetic_energy": "O 93%"}, {"frequency_cm-1": 229, "symmetry": "B2 (∥ b)", "relative_intensity": 0, "raman_active": true, "kinetic_energy": "O 67%, Cr 33%"}, {"frequency_cm-1": 242, "symmetry": "B1 (∥ a)", "relative_intensity": 0, "raman_active": true, "kinetic_energy": "O 98%"}, {"frequency_cm-1": 252, "symmetry": "A1 (∥ c)", "relative_intensity": 0, "raman_active": true, "kinetic_energy": "O 60%, Cr 40%"}, {"frequency_cm-1": 330, "symmetry": "B2 (∥ b)", "relative_intensity": 0, "raman_active": true, "kinetic_energy": "O 90%"}, {"frequency_cm-1": 339, "symmetry": "B1 (∥ a)", "relative_intensity": 2, "raman_active": true, "kinetic_energy": "O 73%, Cr 27%"}, {"frequency_cm-1": 351, "symmetry": "A2", "relative_intensity": null, "raman_active": true, "kinetic_energy": "O 90%"}, {"frequency_cm-1": 398, "symmetry": "A1 (∥ c)", "relative_intensity": 0, "raman_active": true, "kinetic_energy": "O 94%"}, {"frequency_cm-1": 427, "symmetry": "B2 (∥ b)", "relative_intensity": 0, "raman_active": true, "kinetic_energy": "O 82%, Cr 18%"}, {"frequency_cm-1": 513, "symmetry": "A1 (∥ c)", "relative_intensity": 0, "raman_active": true, "kinetic_energy": "O 64%, Cr 36%"}, {"frequency_cm-1": 585, "symmetry": "A2", "relative_intensity": null, "raman_active": true, "kinetic_energy": "Cr 75%, O 25%"}, {"frequency_cm-1": 690, "symmetry": "B1 (∥ a)", "relative_intensity": 100, "raman_active": true, "kinetic_energy": "O 82%, Cr 18%", "motion": "stretches Cr–O"}, {"frequency_cm-1": 924, "symmetry": "B2 (∥ b)", "relative_intensity": 12, "raman_active": true, "kinetic_energy": "O 89%", "motion": "stretches Cr–O"}, {"frequency_cm-1": 1039, "symmetry": "B2 (∥ b)", "relative_intensity": 10, "raman_active": true, "kinetic_energy": "O 82%, Cr 18%", "motion": "stretches Cr–O"}, {"frequency_cm-1": 1041, "symmetry": "A1 (∥ c)", "relative_intensity": 13, "raman_active": true, "kinetic_energy": "O 70%, Cr 30%", "motion": "stretches Cr–O"}, {"frequency_cm-1": 1056, "symmetry": "B2 (∥ b)", "relative_intensity": 0, "raman_active": true, "kinetic_energy": "O 73%, Cr 27%", "motion": "stretches Cr–O"}, {"frequency_cm-1": 1068, "symmetry": "A1 (∥ c)", "relative_intensity": 3, "raman_active": true, "kinetic_energy": "O 79%, Cr 21%", "motion": "stretches Cr–O"}]}, "ground_state": {"method": "r²SCAN+rVV10", "program": "dft", "energy_above_hull_meV_per_atom": 43, "magnetic_order": "none"}, "notes_on_the_results": {"notes": ["The Born charges, as means over directions and each element's atoms, are 4.07 for Cr and −1.36 for O. A line's dipole needn't follow from the mean Born charges, since their principal values run from 2.87 to 6.03 for Cr and from −5.87 to −0.24 for O."]}, "run_times": {"this_property": ["r²SCAN+rVV10 finite-difference Γ-point phonons with their ground state (8 atoms, 144 k-points): 34 s on 16 vCPUs (AMD EPYC).", "r²SCAN DFPT permittivity and Born charges with their ground state (8 atoms, 144 k-points, further k-points of its own for the field's response): 9 s on 16 vCPUs (AMD EPYC).", "Together these used 11 vCPU-minutes."]}}